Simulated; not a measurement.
{"formula": "LiPdH2F8", "space_group": "P-1", "property": "electric field gradients and quadrupole couplings", "method": {"name": "r²SCAN+rVV10", "program": "dft", "known_error": "In our tests on 74 crystals, none a known magnet or with a U, 83 quadrupole couplings lay typically 10% from the measured ones, but small ones can be far off, and in four salts with nearly degenerate d orbitals Fe's Mössbauer splittings were mostly 1.6 to 3 times too large."}, "notes": ["The gradients are for atoms at rest. Vzz is the tensor's principal value of largest size. A coupling is the size of eQVzz/h, for the isotope's tabulated quadrupole moment Q (Stone, IAEA, INDC(NDS)-0833, 2021). A site's number counts its element's sites in the structure's order.", "The gradients are those of the magnetic state, whose order, uneven filling of the orbitals or slight distortion can give a site a gradient or an asymmetry that the structure's symmetry forbids. Where it makes a site's atoms differ, the largest is given. An NQR line leaves out the hyperfine field of that order, which would split it.", "Our tests had no ²H.", "The remaining notes are on the crystal's structure and ground state.", "Without a U, the gap in r²SCAN+rVV10 of a compound with moments on an open d shell can be several times too narrow.", "r²SCAN+rVV10 can choose the wrong magnetic order, or give one to a crystal that really has none."], "caution": "The crystal's structure or ground state is in some doubt; see the notes after the results.", "structure": {"cell": {"a": 4.465, "b": 4.8, "c": 6.017, "alpha": 81.35, "beta": 89.01, "gamma": 89.14}, "sites": [["Li", "1a", 0, 0, 0], ["Pd", "1b", 0, 0, 0.5], ["H", "2i", 0.2534, 0.4961, 0.8522], ["F", "2i", 0.2344, 0.8225, 0.7463], ["F", "2i", 0.2329, 0.8602, 0.2786], ["F", "2i", 0.2346, 0.3192, 0.474], ["F", "2i", 0.2587, 0.3233, 0.9528]], "relaxed_in": "r²SCAN+rVV10", "starting_structure": "a calculated one from the Alexandria database"}, "values": {"sites": {"Li": {"Vzz_1e21_V_per_m2": -0.088, "asymmetry": 0.75, "Vzz_axis": "towards a neighbouring F", "isotope": "7Li", "quadrupole_coupling_size_MHz": 0.085, "highest_NQR_line_MHz": 0.047}, "Pd": {"Vzz_1e21_V_per_m2": null}, "H": {"Vzz_1e21_V_per_m2": 3.64, "asymmetry": 0.01, "isotope": "2H", "quadrupole_coupling_size_MHz": 0.252, "highest_NQR_line_MHz": 0.19}, "F1": {"Vzz_1e21_V_per_m2": 22.5, "asymmetry": 0.1}, "F2": {"Vzz_1e21_V_per_m2": 21.4, "asymmetry": 0.28}, "F3": {"Vzz_1e21_V_per_m2": 20.0, "asymmetry": 0.64}, "F4": {"Vzz_1e21_V_per_m2": 22.2, "asymmetry": 0.09}}}, "ground_state": {"method": "r²SCAN+rVV10", "program": "dft", "energy_above_hull_meV_per_atom": 27, "magnetic_order": "ferromagnetic", "kind_of_order_is_decided_in_this_method": false}, "notes_on_the_results": {"notes": ["In 10²¹ V/m², Vzz comes out as −11.5 (asymmetry 0.26) at Pd. That isn't given as a value, since it's what is left of large parts that cancel, on which our codes have disagreed.", "The remaining notes are on the crystal's structure and ground state.", "The magnetic order is undecided, since the lowest states are too close to rank with confidence."]}, "run_times": {"this_property": ["r²SCAN+rVV10 single point with electric field gradients (12 atoms, 320 k-points, spin-polarised): 40 s on 16 vCPUs (Intel Xeon)."]}}